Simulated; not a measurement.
{"formula": "Cs2Rb2OI2", "space_group": "I4/mmm", "property": "electric field gradients and quadrupole couplings", "method": {"name": "r²SCAN+rVV10", "program": "dft", "known_error": "In our tests on 74 crystals, 83 quadrupole couplings of various elements lay typically 10% from the measured ones, and within 25% four times in five, though small ones can be far off."}, "notes": ["The gradients are for atoms at rest. Vzz is the tensor's principal value of largest size. A coupling is the size of eQVzz/h, for the isotope's tabulated quadrupole moment Q (Stone, IAEA, INDC(NDS)-0833, 2021).", "Spin–orbit coupling is left out, which can move the gradients at and beside I. In our tests it moved some heavy elements' by next to nothing, and Bi's in Bi₂Se₃ by over half.", "The remaining notes are on the crystal's structure and ground state.", "The gap in r²SCAN+rVV10 is typically 20 to 30% too narrow, by our tests."], "structure": {"cell": {"a": 5.605, "c": 18.607}, "sites": [["Cs", "4e", 0, 0, 0.1482], ["Rb", "4c", 0, 0.5, 0], ["O", "2a", 0, 0, 0], ["I", "4e", 0, 0, 0.3633]], "relaxed_in": "r²SCAN+rVV10", "starting_structure": "a calculated one from the Open Quantum Materials Database"}, "values": {"sites": {"Cs": {"Vzz_1e21_V_per_m2": -13.2, "asymmetry": 0.0, "isotope": "133Cs", "quadrupole_coupling_size_MHz": 1.09, "highest_NQR_line_MHz": 0.235}, "Rb": {"Vzz_1e21_V_per_m2": -15.9, "asymmetry": 0.17, "isotope": "87Rb", "quadrupole_coupling_size_MHz": 51.4, "highest_NQR_line_MHz": 25.8}, "O": {"Vzz_1e21_V_per_m2": -1.34, "asymmetry": 0.0, "isotope": "17O", "quadrupole_coupling_size_MHz": 0.83, "highest_NQR_line_MHz": 0.249}, "I": {"Vzz_1e21_V_per_m2": -1.99, "asymmetry": 0.0, "Vzz_axis": "along c", "isotope": "127I", "quadrupole_coupling_size_MHz": 33.2, "highest_NQR_line_MHz": 9.95}}}, "ground_state": {"method": "r²SCAN+rVV10", "program": "dft", "energy_above_hull_meV_per_atom": 0, "magnetic_order": "none"}, "notes_on_the_results": {"notes": ["By Löwdin's projections, I's p orbital along the axis of Vzz holds 1.86 electrons, and the two across it 1.82 each on average. These counts move charge from anions to cations, so they compare only between sites with like neighbours, and to about 0.03 electron. In our tests an imbalance of under 0.2 electron followed the gradient poorly."]}, "run_times": {"this_property": ["r²SCAN+rVV10 single point with electric field gradients (7 atoms, 147 k-points): 27 s on 4 vCPUs (Intel Xeon).", "r²SCAN+rVV10 single point (7 atoms, 147 k-points): 39 s on 4 vCPUs (Intel Xeon).", "Together these used 4.4 vCPU-minutes."]}}